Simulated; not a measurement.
{"formula": "CuBr", "space_group": "F-43m", "property": "an insulator's quasiparticle gap, with spin–orbit coupling", "method": {"name": "G₀W₀ with spin–orbit coupling, starting from the crystal as relaxed in r²SCAN", "program": "dft", "run_in": "G₀W₀ with spin–orbit coupling", "as_run": ["G₀W₀ from r²SCAN, by the DFT code, on the structure that r²SCAN relaxed in the DFT code, with the screening's full dependence on frequency and without phonons. Each band edge is then moved as spin–orbit coupling moves it in r²SCAN."], "by_quantity": ["band gap, least direct gap: G₀W₀ from r²SCAN, plus r²SCAN's shift by spin–orbit coupling"], "in_general": "One step of many-body perturbation theory corrects the band edges, usually r²SCAN's. With elements beyond Ni, each then moves as spin–orbit coupling moves it in r²SCAN. Excitons and phonons are left out. On 23 heavy-atom crystals it missed measured gaps by 0.2 eV on average and 0.9 at worst, mostly too wide. Beyond those, CsF's was 0.8 too narrow. Those tests extrapolated the basis, where this calculation takes the DFT code's correction for it, and their errors needn't hold where compact d or f levels form a band edge. The DFT code calculates the quasiparticle levels, and r²SCAN's with and without the coupling. Our own scripts extrapolate the first in k-points, apply the DFT code's correction for the incomplete basis, interpolate them onto the crystal's denser bands, and add the coupling's effect.", "caveats": ["No parameter was fitted to measurement, but r²SCAN is G₀W₀'s usual start here because it came nearest to measured gaps in tests, which may have included this crystal."]}, "notes": ["G₀W₀ from r²SCAN, by the DFT code, on the structure that r²SCAN relaxed in the DFT code, with the screening's full dependence on frequency and without phonons. Each band edge is then moved as spin–orbit coupling moves it in r²SCAN."], "caution": "Some of these results are doubtful; see the notes after them.", "structure": {"cell": {"a": 5.656}, "sites": [["Cu", "4a", 0, 0, 0], ["Br", "4c", 0.25, 0.25, 0.25]], "relaxed_in": "r²SCAN", "starting_structure": "a measured one from the Crystallography Open Database"}, "values": {"band_gap_by_G₀W₀_plus_r²SCAN's_shift_by_spin–orbit_coupling_in_eV": 2.43, "least_direct_gap_by_G₀W₀_plus_r²SCAN's_shift_by_spin–orbit_coupling_in_eV": 2.43, "excess_of_the_least_direct_gap_over_the_band_gap_by_G₀W₀_plus_r²SCAN's_shift_by_spin–orbit_coupling_in_eV": 0}, "notes_on_the_results": {"notes": ["Band gap in G₀W₀, with spin–orbit coupling: 2.43 eV, direct, at Γ. Without the coupling the band gap is 2.45 eV. The steps and the error that follow are of that gap.", "In r²SCAN, G₀W₀'s two edge states lie 0.90 eV apart. With bare exact exchange in place of r²SCAN's exchange and correlation they would lie 11.7 eV apart, so screening takes back 9.3 eV. The quasiparticles' weights Z are 0.71 at the top and 0.81 at the bottom.", "Convergence: 729 k-points, with the screening and the empty bands cut off at 100 eV, give an unconverged 1.71 eV between the final edge states. Extrapolating the mesh, from 343 and 729 points, changes that by +0.01 eV. The DFT code's own correction for the incomplete basis, taken from two further runs on that finer mesh, one without it and one with it and with the program's own choice of bands and screening cutoff, changes those states' separation by +0.73 eV. The numerical error is about ±0.29 eV, mostly from the basis. That error's share from the basis isn't measured for this crystal, but is taken as 40% of the correction, and at least 0.25 eV.", "G₀W₀ more than doubles r²SCAN's gap, so it depends more than usual on that start. In our tests on 14 such crystals (with an extrapolated basis), a start from HSE06 gave 0.1 to 1.3 eV more, with a median of 0.45. The compact d levels of Cu converge very slowly with the basis in GW, so where they form a band edge, the gap rests on the DFT code's correction for that basis, and may be off by a few tenths of an eV."], "on_the_method": {"caveats": ["The compact d levels of Cu converge very slowly with the basis in GW, so where they form a band edge, the gap rests on the DFT code's correction for that basis, and may be off by a few tenths of an eV.", "The numerical error is about ±0.29 eV, mostly from the basis. That error's share from the basis isn't measured for this crystal, but is taken as 40% of the correction, and at least 0.25 eV.", "G₀W₀ more than doubles r²SCAN's gap, so it depends more than usual on that start. In our tests on 14 such crystals (with an extrapolated basis), a start from HSE06 gave 0.1 to 1.3 eV more, with a median of 0.45."], "uncertainty_of_the_calculation": {"band gap": "0.29 eV"}}}, "run_times": {"this_calculation": ["G₀W₀@r²SCAN quasiparticle energies with their ground state, 3 runs (2 atoms, 116 bands, 100 eV screening cutoff): from 65 s (7×7×7 k-mesh) to 11 min (9×9×9 k-mesh) on 4 vCPUs (Intel Xeon), summing to 14 min.", "G₀W₀@r²SCAN quasiparticle energies without the basis correction, with their ground state (2 atoms, 9×9×9 k-mesh, 116 bands, 100 eV screening cutoff): 2.1 min on 4 vCPUs (Intel Xeon).", "G₀W₀@r²SCAN quasiparticle energies with the basis correction, with their ground state (2 atoms, 9×9×9 k-mesh, 82 bands, 100 eV screening cutoff): 1.9 min on 4 vCPUs (Intel Xeon).", "r²SCAN single point with band energies, 2 runs (2 atoms, 8×8×8 k-mesh): 2 s (bands at 53 k-points) and 4 s (bands at 1 k-point) on 4 vCPUs (Intel Xeon).", "r²SCAN+SOC single point with band energies (2 atoms, 7×7×7 k-mesh, with a search for the band edges over many further k-points): 20 s on 4 vCPUs (Intel Xeon).", "Together these used 72 vCPU-minutes."]}}